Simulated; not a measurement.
{"material": "amorphous SiO₂/largely crystalline HfO₂ with an oxide layer of 75% Be and 25% Sc", "family": "dipole layers between amorphous silica and largely crystalline hafnia", "design": {"dopant": "Sc", "codopant": "Be", "share": 75}, "added_cations_1e14_per_cm2": {"Be": 5.44, "Sc": 1.81}, "method": "Learned potentials made this structure. NEP89 quenched the two films, and PET-MAD relaxed them, and then, with every mass set to 25 u, melted the middle of the stack at 5000 K, held it at 3200 K for 4.5 ps, cooled it to 1400 K in 9 ps and then to 100 K, and relaxed it. r²SCAN at 500 eV (PAW, Γ point, dipole correction) then relaxed it for up to 12 steps, towards 0.12 eV/Å. Atoms tagged 0 stayed where the potentials put them, and those tagged 2 moved as one body. The undoped stacks' and crystalline oxides' values were calculated beforehand in the DFT code, with the same PAW files. A threshold shift is the vacuum step of a blank, which is the same stack with a layer of HfO₂, less this stack's.", "check_against_measurements": "This method missed its check: for six elements, differences between mean shifts were 0.32 V off, where 0.25 was allowed and predicting no change gives 0.44. That supports a large change's direction, and not its size. The other quantities are unchecked. No measured shift was compared for Be. Measured with Sc alone, in other stacks: −0.05 V for a whole film of its oxide, with fixed charge taken out (Adachi et al., ECS Transactions 11(4), 157, 2007).", "limits": "There is no silicon channel, gate metal or fixed charge, and the layer was put at the interface by hand. The potentials have no explicit long-range electrostatics. PET-MAD's energies favour large dipoles more than r²SCAN's do, so it probably exaggerates differences between layers. The slab's free faces can set its gap. The melt's height is fixed by an assumed volume for each oxide, which the added thickness mostly repeats.", "note": "This is one small glass. Its step scatters from glass to glass by 0.6 to 1.2 V, depending on the layer, so only the mean of many is a prediction. A state's shares are as the DFT code divides it among the atoms, and another division would give other shares.", "zero_of_the_shifts": "The blank only adds HfO₂ to HfO₂, which should shift nothing, yet its vacuum step lies 0.26 ± 0.05 V from that of the stack with no layer, for an unknown cause. So the zero of these shifts is unsure by about that much, and those from the blank were mostly more negative than the measured ones.", "threshold_shift_of_all_cells_V": {"mean": 0.051, "standard_error": 0.065, "cells": 128, "mean_from_the_stack_with_no_layer": 0.316}, "r2SCAN": {"vacuum_step_hafnia_less_silica_eV": -1.797, "slab_gap_eV": 4.177, "highest_filled_state_shares": {"Si": 0.03, "O": 0.95, "Hf": 0.0, "Be": 0.02, "Sc": 0.0}, "lowest_empty_state_shares": {"Si": 0.01, "O": 0.47, "Hf": 0.47, "Be": 0.01, "Sc": 0.05}, "threshold_shift_V": 0.392, "largest_force_left_eV_per_angstrom": 1.089, "dopants": {"Be": {"effective_coordination_number": 3.2, "oxygen_bond_angstrom": 1.592, "share_of_its_oxygens_on_Si": 0.65, "share_of_its_oxygens_on_Hf": 0.59}, "Sc": {"effective_coordination_number": 5.11, "oxygen_bond_angstrom": 2.067, "share_of_its_oxygens_on_Si": 0.45, "share_of_its_oxygens_on_Hf": 0.82}}, "Si_O_Si_bridges": 37, "oxygens_on_one_Si": 22, "O_O_bonds": 0}, "structure_from_the_learned_potentials": {"cell_angstrom": [10.5, 10.5, 27.0], "elements": "Si O Si O O Si Si O Si O O O O Si O Si O O O O Si O Si O O Si Si Si O O O O Si O O Si O O O Si O O O Si O Si O O O O O O O Si Si O O O O O O O Si Si Si O Si O O Si O O O Hf O O O Hf Hf O Hf O O O O O O O O O O Hf O O O Hf O O O Hf O O O O O Hf O O O Hf O Hf O Hf Hf O Hf O O O O O Hf Hf O Hf Hf O O O Hf O Hf Hf O O Hf O O O Hf O Hf Hf Be Be Be O O O Be O O Be O O Sc Be Sc O O", "tags": "00001100011011111111101000011110101011010100110101001100111000000000110012211121221212212221111111212211222122122122121112221111221221122122211111111111111111111", "positions_angstrom": [[4.75, 7.036, 8.356], [2.42, 5.132, 5.61], [0.911, 1.338, 5.875], [9.968, 1.146, 5.106], [6.211, 1.156, 12.154], [7.125, 5.497, 8.978], [4.015, 5.354, 5.988], [6.361, 6.863, 8.566], [9.177, 10.267, 5.539], [9.987, 7.385, 9.044], [3.925, 2.329, 11.306], [8.077, 5.046, 7.709], [0.287, 6.653, 13.701], [3.593, 0.962, 10.411], [6.078, 4.524, 9.71], [0.91, 10.422, 10.183], [2.633, 4.267, 10.091], [0.782, 10.091, 11.812], [4.473, 0.934, 9.077], [1.452, 9.088, 9.423], [1.617, 4.899, 9.03], [4.184, 5.686, 7.597], [1.595, 6.865, 14.643], [8.884, 2.545, 7.821], [4.571, 6.675, 5.2], [6.017, 2.934, 5.963], [1.333, 4.062, 6.204], [7.409, 0.836, 11.151], [1.961, 8.501, 14.741], [3.635, 7.809, 12.377], [2.877, 5.964, 14.103], [9.097, 10.41, 7.179], [9.683, 6.292, 10.199], [2.568, 8.235, 5.219], [0.93, 1.656, 13.605], [8.727, 3.839, 6.847], [9.297, 10.064, 14.326], [7.006, 0.928, 9.556], [7.56, 3.459, 5.758], [6.982, 6.249, 14.19], [10.188, 4.301, 6.21], [2.124, 3.779, 12.658], [1.618, 2.688, 5.369], [0.97, 7.788, 8.572], [1.912, 6.472, 8.672], [8.331, 3.364, 12.414], [4.386, 8.223, 7.296], [8.612, 2.018, 11.401], [6.209, 0.022, 7.215], [10.02, 0.544, 9.561], [0.701, 8.116, 7.037], [10.209, 9.089, 5.018], [0.178, 5.023, 9.813], [1.406, 3.132, 13.965], [6.171, 10.5, 5.585], [0.667, 1.459, 7.475], [8.169, 5.824, 10.158], [4.386, 4.936, 11.887], [4.196, 7.484, 9.779], [5.818, 1.536, 5.123], [7.659, 10.104, 5.009], [1.819, 3.884, 7.725], [4.148, 8.184, 5.673], [5.887, 1.155, 8.324], [1.2, 8.951, 5.733], [4.926, 4.071, 5.57], [9.696, 1.158, 8.065], [5.078, 9.391, 5.083], [8.23, 9.993, 11.759], [3.245, 3.829, 11.486], [1.77, 10.483, 5.745], [5.759, 2.565, 7.533], [4.0, 8.917, 17.334], [4.335, 2.394, 21.567], [0.334, 9.398, 19.978], [9.292, 5.302, 16.807], [9.516, 7.509, 18.192], [5.832, 9.558, 17.772], [7.0, 7.644, 20.464], [3.824, 0.11, 13.803], [4.337, 5.893, 21.566], [3.191, 0.645, 21.989], [4.887, 2.951, 13.987], [5.634, 7.643, 21.936], [8.689, 2.475, 13.782], [0.336, 5.896, 19.978], [5.585, 9.397, 19.98], [7.619, 9.33, 16.617], [0.382, 4.144, 21.933], [8.11, 2.394, 20.175], [8.113, 5.895, 20.173], [0.462, 5.953, 17.825], [6.6, 7.592, 18.26], [6.737, 3.698, 12.184], [3.962, 5.647, 16.821], [5.552, 5.792, 17.862], [7.805, 4.84, 14.389], [7.772, 2.185, 16.37], [8.441, 4.144, 21.986], [8.14, 7.306, 16.784], [5.582, 2.396, 19.98], [3.193, 7.645, 21.988], [1.295, 6.419, 16.142], [2.393, 0.756, 16.028], [0.331, 2.393, 19.976], [9.586, 2.393, 21.563], [3.19, 4.145, 21.991], [2.014, 1.104, 10.055], [5.632, 4.143, 21.936], [9.589, 9.393, 21.567], [6.961, 0.615, 18.45], [9.586, 5.893, 21.564], [0.384, 0.645, 21.935], [8.715, 8.209, 12.807], [1.75, 4.145, 20.463], [2.863, 9.395, 20.176], [2.622, 9.471, 12.98], [5.585, 5.894, 19.979], [5.325, 0.647, 16.598], [10.415, 9.733, 17.123], [4.69, 3.151, 16.601], [8.443, 0.646, 21.991], [4.337, 9.395, 21.565], [7.0, 0.644, 20.465], [0.19, 4.143, 14.425], [6.184, 2.307, 17.622], [9.024, 0.253, 16.166], [5.337, 5.995, 14.067], [2.86, 2.395, 20.178], [2.864, 5.893, 20.176], [1.541, 2.254, 17.24], [5.633, 0.646, 21.938], [1.749, 0.644, 20.461], [2.169, 9.494, 16.992], [10.278, 2.08, 16.415], [8.111, 9.395, 20.182], [1.751, 7.644, 20.462], [1.856, 0.603, 18.356], [8.442, 7.642, 21.99], [0.384, 7.646, 21.934], [6.999, 4.144, 20.462], [6.676, 4.188, 18.307], [4.145, 4.569, 15.147], [8.938, 3.675, 15.551], [10.261, 5.234, 13.298], [5.735, 2.5, 12.753], [3.983, 8.369, 10.922], [3.671, 9.978, 11.136], [9.404, 4.536, 12.226], [1.442, 4.122, 18.159], [5.836, 4.563, 11.192], [1.448, 7.889, 18.325], [9.793, 7.254, 11.517], [4.08, 6.355, 12.981], [6.624, 6.097, 16.202], [2.433, 3.211, 15.267], [4.125, 1.451, 15.196], [10.48, 8.752, 18.465], [9.798, 0.855, 12.86], [8.154, 7.424, 14.751], [7.198, 6.977, 12.674]]}, "structure_after_r2SCAN": {"cell_angstrom": [10.5, 10.5, 27.0], "elements": "Si O Si O O Si Si O Si O O O O Si O Si O O O O Si O Si O O Si Si Si O O O O Si O O Si O O O Si O O O Si O Si O O O O O O O Si Si O O O O O O O Si Si Si O Si O O Si O O O Hf O O O Hf Hf O Hf O O O O O O O O O O Hf O O O Hf O O O Hf O O O O O Hf O O O Hf O Hf O Hf Hf O Hf O O O O O Hf Hf O Hf Hf O O O Hf O Hf Hf O O Hf O O O Hf O Hf Hf Be Be Be O O O Be O O Be O O Sc Be Sc O O", "tags": "00001100011011111111101000011110101011010100110101001100111000000000110012211121221212212221111111212211222122122122121112221111221221122122211111111111111111111", "positions_angstrom": [[4.75, 7.036, 8.356], [2.42, 5.132, 5.61], [0.911, 1.338, 5.875], [9.968, 1.146, 5.106], [6.257, 1.164, 12.086], [7.127, 5.496, 8.964], [4.015, 5.354, 5.988], [6.361, 6.863, 8.566], [9.177, 10.267, 5.539], [10.007, 7.428, 9.128], [3.94, 2.292, 11.257], [8.077, 5.046, 7.709], [0.714, 6.483, 13.376], [3.604, 0.917, 10.387], [6.11, 4.475, 9.663], [0.936, 10.391, 10.148], [2.619, 4.264, 10.071], [0.818, 10.021, 11.763], [4.477, 0.891, 9.054], [1.509, 9.093, 9.365], [1.595, 4.9, 9.026], [4.184, 5.686, 7.597], [1.794, 6.725, 14.524], [8.884, 2.545, 7.821], [4.571, 6.675, 5.2], [6.017, 2.934, 5.963], [1.333, 4.062, 6.204], [7.457, 0.869, 11.084], [2.117, 8.37, 14.716], [3.761, 7.72, 12.37], [3.109, 5.852, 14.098], [9.097, 10.41, 7.179], [9.657, 6.31, 10.25], [2.568, 8.235, 5.219], [1.007, 1.598, 13.507], [8.727, 3.839, 6.847], [9.398, 10.079, 14.199], [7.035, 0.949, 9.507], [7.56, 3.459, 5.758], [7.036, 6.217, 14.254], [10.188, 4.301, 6.21], [2.185, 3.754, 12.618], [1.618, 2.688, 5.369], [0.97, 7.788, 8.572], [1.898, 6.464, 8.657], [8.39, 3.373, 12.342], [4.386, 8.223, 7.296], [8.646, 2.072, 11.289], [6.209, 0.022, 7.215], [10.04, 0.525, 9.554], [0.701, 8.116, 7.037], [10.209, 9.089, 5.018], [0.16, 5.049, 9.824], [1.463, 3.068, 13.895], [6.171, 10.5, 5.585], [0.667, 1.459, 7.475], [8.137, 5.858, 10.166], [4.443, 4.874, 11.818], [4.187, 7.434, 9.781], [5.818, 1.536, 5.123], [7.659, 10.104, 5.009], [1.819, 3.884, 7.725], [4.148, 8.184, 5.673], [5.887, 1.155, 8.324], [1.2, 8.951, 5.733], [4.926, 4.071, 5.57], [9.696, 1.158, 8.065], [5.078, 9.391, 5.083], [8.29, 10.07, 11.705], [3.279, 3.792, 11.428], [1.77, 10.483, 5.745], [5.759, 2.565, 7.533], [4.185, 8.782, 17.172], [4.553, 2.284, 21.397], [0.553, 9.288, 19.809], [9.43, 5.143, 16.784], [9.735, 7.388, 18.123], [6.014, 9.437, 17.603], [7.219, 7.534, 20.294], [3.984, -0.098, 13.738], [4.556, 5.783, 21.396], [3.41, 0.535, 21.819], [4.986, 2.831, 13.946], [5.852, 7.533, 21.767], [8.758, 2.452, 13.678], [0.555, 5.786, 19.809], [5.803, 9.287, 19.81], [7.719, 9.319, 16.354], [0.6, 4.034, 21.764], [8.329, 2.284, 20.006], [8.331, 5.785, 20.004], [0.608, 5.795, 17.69], [6.923, 7.564, 18.153], [6.794, 3.705, 12.152], [4.301, 5.519, 16.751], [5.89, 5.796, 17.714], [7.868, 4.813, 14.419], [7.881, 2.086, 16.25], [8.659, 4.035, 21.817], [8.514, 7.462, 16.58], [5.8, 2.286, 19.81], [3.411, 7.536, 21.818], [1.388, 6.24, 15.983], [2.51, 0.627, 15.879], [0.55, 2.284, 19.806], [9.805, 2.284, 21.393], [3.409, 4.035, 21.822], [2.029, 1.083, 10.047], [5.851, 4.034, 21.766], [9.807, 9.284, 21.397], [7.149, 0.507, 18.283], [9.804, 5.784, 21.394], [0.603, 0.536, 21.766], [8.739, 8.332, 12.883], [1.968, 4.035, 20.293], [3.081, 9.286, 20.007], [2.701, 9.359, 12.931], [5.803, 5.784, 19.809], [5.483, 0.519, 16.468], [10.467, 9.569, 16.961], [4.643, 2.909, 16.574], [8.661, 0.537, 21.821], [4.555, 9.285, 21.396], [7.218, 0.535, 20.295], [0.249, 4.078, 14.338], [6.274, 2.182, 17.493], [9.167, 0.264, 16.047], [5.478, 5.7, 14.01], [3.078, 2.286, 20.008], [3.082, 5.784, 20.007], [1.718, 2.138, 17.121], [5.851, 0.536, 21.768], [1.968, 0.534, 20.292], [2.356, 9.338, 16.823], [10.429, 1.996, 16.322], [8.33, 9.285, 20.013], [1.97, 7.535, 20.292], [2.016, 0.457, 18.199], [8.661, 7.532, 21.82], [0.602, 7.536, 21.765], [7.217, 4.035, 20.292], [6.857, 4.104, 18.054], [4.238, 4.394, 15.096], [9.038, 3.618, 15.483], [10.422, 5.184, 13.18], [5.843, 2.486, 12.715], [4.065, 8.321, 10.927], [3.704, 9.924, 11.096], [9.44, 4.561, 12.174], [1.644, 4.013, 18.038], [5.866, 4.501, 11.138], [1.654, 7.797, 18.146], [9.667, 7.252, 11.591], [4.241, 6.221, 12.953], [6.801, 6.513, 15.975], [2.478, 3.122, 15.191], [4.256, 1.276, 15.087], [10.693, 8.632, 18.319], [9.863, 0.87, 12.707], [8.889, 7.242, 14.658], [7.036, 7.359, 13.041]]}, "run_times": ["melt and quench of 2 cells with the learned potential PET-MAD, 64 runs (161 atoms): 1,920 to 4,810 s each on 4 vCPUs (AMD EPYC, Intel Xeon).", "r²SCAN relaxation, 128 runs (161 atoms): 111 to 1,269 s each on 16 vCPUs (AMD EPYC, Intel Xeon).", "HSE06 single point, 4 runs (161 atoms): 605 to 812 s each on 16 vCPUs (AMD EPYC, Intel Xeon)."]}